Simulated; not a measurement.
{"formula": "Ba3PdBi2", "space_group": "Pnma", "property": "refractive index and optical absorption", "method": {"name": "r²SCAN+rVV10 by independent particles, moved to HSE06's gap, without excitons, local fields, phonons or spin–orbit coupling", "program": "dft", "known_error": "In our tests on 54 crystals with direct gaps over 1.2 eV, it missed the refractive index measured below the gap by 3% on average, while Abbe numbers were about a quarter too high, and absorption near the edge was often only half the measured."}, "notes": ["If p, d or f levels of Bi form a band edge, spin–orbit coupling mixes them, which can brighten a weak or forbidden transition, though not one that parity forbids, and can shrink the spread between polarisations.", "The onsets share the error of HSE06's gap. In our tests on nine compounds of Pd, Pt or Ir without moments, none an oxide, fluoride or chloride, HSE06 missed the measured gap by 0.3 eV on average, either way.", "Coordinates of k are in the reciprocal axes of the conventional cell.", "The remaining notes are on the crystal's structure and ground state.", "The ground state's band edges weren't searched for again with spin–orbit coupling, so its gap with that may be too wide. The ground state's two gaps alone don't show whether spin–orbit coupling has inverted the bands.", "Without spin–orbit coupling, the gap in r²SCAN+rVV10 of a compound of Pb, Bi or Po can be far wider than the real one, as it is in PbTe and Bi₂Te₃.", "With spin–orbit coupling a gap in r²SCAN+rVV10 is usually too narrow, unless the bands are inverted, so it needn't be nearer the real one than the gap without."], "caution": "Some of these results are doubtful; see the notes after them.", "values": {"refractive_index_at_long_wavelengths": 3.55, "electronic_permittivity": 12.6, "refractive_index_at_589_nm": 4.04, "refractive_index_at_589_nm_by_polarisation": {"along a": 4.36, "along b": 3.69, "along c": 4.09}, "birefringence_at_long_wavelengths": 0.241, "birefringence_at_589_nm": 0.673, "abbe_number": null, "onset_of_direct_absorption_at_1_per_μm_eV": 0.74, "onset_above_band_gap_eV": 0.12, "onset_of_direct_absorption_at_10_per_μm_eV": 1.49, "direct_absorption_at_589_nm_per_μm": 39, "efficiency_of_an_ideal_solar_cell_0.5_μm_thick_by_direct_absorption_percent": 18.4}, "structure": {"cell": {"a": 13.726, "b": 4.988, "c": 13.078}, "sites": [["Ba", "4c", 0.0543, 0.25, 0.1221], ["Ba", "4c", 0.2281, 0.25, 0.7978], ["Ba", "4c", 0.3854, 0.25, 0.0499], ["Pd", "4c", 0.1208, 0.25, 0.364], ["Bi", "4c", 0.2978, 0.25, 0.4905], ["Bi", "4c", 0.4833, 0.25, 0.8062]], "relaxed_in": "r²SCAN+rVV10", "starting_structure": "a calculated one from the Alexandria database"}, "ground_state": {"method": "r²SCAN+rVV10", "program": "dft", "energy_above_hull_meV_per_atom": 4, "magnetic_order": "none"}, "notes_on_the_results": {"notes": ["Every transition is moved up by 0.23 eV, which makes the least direct gap 0.64 eV, as in HSE06. The band gap in HSE06 is 0.61 eV, and without phonons nothing is absorbed between the two.", "The transition across r²SCAN+rVV10's least direct gap, at a point near k = (0, 0, 0.12), is weak: its Kane energy 2|p|²/m is 0.17 eV, as a mean over polarisations (0.00 along a, 0.50 along b and 0.00 along c). The first transition at that point whose mean Kane energy is 1 eV or more lies 0.96 eV higher.", "Some polarisation reaches 1 per μm at 0.70 eV, and at 0.96 eV all of them do, a spread of 0.27 eV. By axis, it is first reached at 0.96 eV along a, 0.70 eV along b and 0.90 eV along c.", "Up to 8 eV, the mean ε₂, smoothed by 0.1 eV, has a peak of 14 at 2.2 eV.", "Light of 589 nm lies above the direct gap, so the index there is the real part of a complex one, which we haven't tested and which can change fast with the wavelength. The mean index doesn't rise from 656 nm to 486, where it is 4.13 and 3.28, so it has no Abbe number.", "Sunlight (AM1.5G) offers 61.7 mA/cm² above the band gap of 0.61 eV, of which a film 500 nm thick on a mirror, with no reflection at its front, absorbs 58.1. With only the radiative loss of a perfect absorber with that gap, a film's efficiency would be 18.4%.", "Spin–orbit coupling, which is left out, narrows the least direct gap by 0.22 eV, and may move the onsets by as much. A solar cell's efficiency could be far from this one.", "Spin–orbit coupling may invert these bands, which would make this spectrum's edge false."]}, "run_times": {"this_property": ["HSE06 single point with band energies (24 atoms, 8 k-points, bands at 7 k-points): 44 s on 32 vCPUs (Intel Xeon).", "r²SCAN+rVV10 single point with independent-particle optics (24 atoms, 40 k-points, 20-point k-mesh for the optics, 387 bands, k·p interpolation between the k-points): 2.2 min on 16 vCPUs (Intel Xeon).", "r²SCAN+rVV10 single point with independent-particle optics (24 atoms, 40 k-points, 1 k-point for the optics, 113 empty bands): 86 s on 16 vCPUs (Intel Xeon).", "Together these used 82 vCPU-minutes."]}}